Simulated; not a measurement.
{"formula": "P2O5", "space_group": "P4_12_12", "property": "refractive index and optical absorption", "method": {"name": "r²SCAN by independent particles, moved to HSE06's gap, without excitons, local fields, phonons or spin–orbit coupling", "program": "dft", "known_error": "In our tests on 54 crystals with direct gaps over 1.2 eV, it missed the refractive index measured below the gap by 3% on average, while Abbe numbers were about a quarter too high, and absorption near the edge was often only half the measured."}, "notes": ["The onsets share the error of HSE06's gap. In our tests on 19 crystals other than halides to which it gave over 6 eV, HSE06 missed the measured gap, mostly an edge of absorption, by 0.65 eV on average, and was usually too narrow.", "The remaining notes are on the crystal's structure and ground state.", "The gap in r²SCAN is typically 20 to 30% too narrow, by our tests."], "structure": {"cell": {"a": 8.019, "c": 4.352}, "sites": [["P", "4a", 0.0971, 0.0971, 0], ["P", "4a", 0.7165, 0.7165, 0], ["O", "4a", 0.4503, 0.4503, 0], ["O", "8b", 0.0313, 0.7574, 0.6628], ["O", "8b", 0.1608, 0.2577, 0.7625]], "relaxed_in": "r²SCAN", "starting_structure": "a guess, made by putting other elements into another crystal's structure, and relaxing or resizing it with learned potentials"}, "values": {"refractive_index_at_long_wavelengths": 1.67, "electronic_permittivity": 2.8, "refractive_index_at_589_nm": 1.69, "refractive_index_at_589_nm_by_polarisation": {"across c": 1.69, "along c": 1.68}, "birefringence_at_long_wavelengths": 0.003, "birefringence_at_589_nm": 0.002, "abbe_number": 92, "onset_of_direct_absorption_at_1_per_μm_eV": 7.58, "onset_above_band_gap_eV": 1.26, "onset_of_direct_absorption_at_10_per_μm_eV": 8.42, "direct_absorption_at_589_nm_per_μm": 0, "efficiency_of_an_ideal_solar_cell_0.5_μm_thick_by_direct_absorption_percent": 0.0}, "measured": ["Measured on P2O5 (amorphous): refractive index 1.5 (glass).", "Measured on P2O5 (phase not stated): refractive index 1.599 (at 589 nm, in the basal plane, uniaxial form).", "Measured on P2O5 (phase not stated): refractive index 1.624 (at 589 nm, along c, uniaxial form).", "Measured on P4O10 (orthorhombic, Pnma): refractive index 1.545 (form of density 3.0 g/cm3).", "Measured on P2O5 (hexagonal, R3c): refractive index 1.469 (at 589 nm, in the basal plane, metastable phase).", "Measured on P2O5 (phase not stated): refractive index 1.469 (at 589 nm, in the basal plane).", "Measured on P2O5 (phase not stated): refractive index 1.471 (at 589 nm, along c).", "Measured on P2O5 (tetragonal): size of the birefringence 0.025.", "Measured on P2O5 (orthorhombic (metastable), Fdd2): size of the birefringence 0.044."], "ground_state": {"method": "r²SCAN", "program": "dft", "energy_above_hull_meV_per_atom": 28, "magnetic_order": "none"}, "notes_on_the_results": {"notes": ["Every transition is moved up by 1.26 eV, which makes the least direct gap 6.32 eV, as in HSE06. That is also its band gap.", "The transition across r²SCAN's least direct gap, at Γ, is forbidden or nearly so: its Kane energy 2|p|²/m is under 0.01 eV. The first transition at that point whose mean Kane energy is 1 eV or more lies 1.34 eV higher.", "Direct absorption that is under 1 per μm, but can still matter in a thick piece, begins at the least direct gap of 6.32 eV.", "Some polarisation reaches 1 per μm at 7.53 eV, and at 7.70 eV all of them do, a spread of 0.17 eV. By axis, it is first reached at 7.53 eV across c and 7.70 eV along c.", "Up to 13 eV, the mean ε₂, smoothed by 0.1 eV, has a peak of 0.87 at 8.8 eV.", "The remaining notes are on the crystal's structure and ground state.", "The crystal's relaxation began in space group P2_12_12_1 with 28 atoms in the primitive cell, and ended within 0.03 Å of the higher symmetry of space group P4_12_12.", "The crystal lies 28 meV per atom above another structure of this formula, a measured one (COD 2003536) in space group Pnma, whose strongest bonds, judged by their lengths, form layers."]}, "run_times": {"this_property": ["HSE06 single point with band energies (28 atoms, 45 k-points, bands at 3 k-points): 34 s on 16 vCPUs (AMD EPYC).", "r²SCAN single point with independent-particle optics (28 atoms, 60 k-points, 30-point k-mesh for the optics, 149 bands, k·p interpolation between the k-points): 2.5 min on 4 vCPUs (Intel Xeon).", "r²SCAN single point with independent-particle optics (28 atoms, 60 k-points, 1 k-point for the optics, 46 empty bands): 61 s on 4 vCPUs (Intel Xeon).", "Together these used 23 vCPU-minutes."]}}